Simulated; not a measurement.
{"formula": "Zr12Co6Sn", "space_group": "Im-3", "property": "magnetic ground state among collinear orders", "method": {"name": "r²SCAN", "program": "dft", "known_error": "On metals with no moment on V to Ni or in an f shell in our tests, it told rightly whether a magnet has a net moment or is an antiferromagnet in 4 of 7, gave moments to 7 of 18 that have no magnetic order, and made weak magnets' moments several times too large. Its competing phases and elements may have used any of our builds. Put on one zero, their energies agreed within 0.13 meV per atom in nine of ten, but about one magnetic run in fifty ended in another state."}, "notes": ["The polarisation is averaged over about 0.1 eV.", "The values leave out spin–orbit coupling.", "r²SCAN puts the magnetic metals Cr, Fe and Co too low in energy beside many of their compounds, so one that has been made can seem unstable, most of all where that element is among its competing phases.", "This is the lowest state found from seven collinear starts."], "caution": "Some of these results are doubtful; see the notes after them.", "structure": {"cell": {"a": 9.014}, "sites": [["Zr", "24g", 0, 0.1857, 0.3042], ["Co", "12e", 0.1378, 0, 0.5], ["Sn", "2a", 0, 0, 0]], "relaxed_in": "r²SCAN", "starting_structure": "a calculated one from the Alexandria database"}, "values": {"magnetic_order": "ferromagnetic", "kind_of_order_is_decided_in_this_method": false, "net_moment_μB_per_formula_unit": 0.65, "magnetisation_T": 0.021, "spin_polarisation_at_fermi_level_percent": 4}, "ground_state": {"method": "r²SCAN", "program": "dft", "energy_above_hull_meV_per_atom": 110}, "notes_on_the_results": {"notes": ["Its moments are too faint for the states to be ranked, so the kind of order isn't decided.", "The moment lies between the atoms. DFT often gives a metal weak moments that the real one lacks, so this one's may not be real.", "Its states at the Fermi level have no value with spin–orbit coupling, since the ground state and the further runs with it and without it don't all have the same net moment, which may or may not be the coupling's doing."]}}